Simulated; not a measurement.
{"molecule": "Si(NH2)", "what": "The cross section and rate for the ionisation of amidosilicon by electrons, with its polarisability, in the gas", "formula": "H2NSi", "ligands": {"NH2": "amido"}, "about": "Each species is calculated as one molecule in vacuum, in its lowest form found. Molecules are chosen to fill series, and some have never been made.", "series": ["The ions of M(NH2), in the gas", "The ions of SiX, in the gas", "The ions of SiHₙ(NH2), in the gas", "The ions of SiMeₙ(NH2), in the gas", "The ions of SiFₙ(NH2), in the gas", "The ions of SiClₙ(NH2), in the gas", "The ions of Si(NH2)ₙ, in the gas", "The ions of Si(NH2)(NMe2)ₙ, in the gas", "The ions of Si(NH2)(OMe)ₙ, in the gas"], "method": {"structure": "The lowest form found of the neutral, a doublet, from starts that the learned potential OrbMol-v2 proposed. It was relaxed in ωB97X-D3(BJ), in PySCF.", "cross_section": "The binary-encounter-Bethe (BEB) model of Kim and Rudd (Phys. Rev. A 50, 3954), a formula with no fitted constant, on the binding and kinetic energies of Hartree–Fock orbitals from PySCF 2.15.1. Those are in def2-TZVP. The level with the largest share (96%) of the orbital that ωB97X-D3(BJ)'s ion lacks is moved to ωB97M-V's vertical ionisation energy, as is any that lies above that, and the others keep Hartree–Fock's energies, which are often too deep. The rates depend strongly on those levels, so they're rougher than the peak. It's the total over all the ions that a collision gives, but leaves out excitation followed by autoionisation. Orbitals of like energies are listed together. Atoms beyond Ne have that basis uncontracted, and SBKJC core potentials, after Huo and Kim (Chem. Phys. Lett. 319, 576). Ionisation from those cores is left out.", "on_G₀W₀'s_levels": "The same sum, on ωB97X-D3(BJ)'s orbitals in that basis, with their binding energies from PySCF's G₀W₀ (density-fitted, by analytic continuation), and with no level moved. Each estimates a band of the photoelectron spectrum, without spin–orbit coupling, though beyond about 20 eV a real band often breaks up into satellites. Levels that DFT puts deeper than 40 eV only keep DFT's energies, and are marked so. A level's make-up is Löwdin's, in the free atoms' orbitals. Each spin has levels of its own, which only roughly stand for the ion's multiplets.", "dipole_and_polarisability": "ωB97M-V without its VV10 term, in PySCF, with all electrons in x2c-TZVPPall and diffuse functions. The polarisability is the electronic part alone, from the dipole in small static fields."}, "checks_against_measurements": ["On 13 measured peak cross sections of main-group molecules (etchants, CO2 and halides of Si, Ga, Ge and Sn), BEB on Hartree–Fock's levels is off by a mean of 1.54 Å² (20.6%), and it misses the limits that were set beforehand (20% in values, 50% in their differences, and 85% of those with the right sign). Its mean signed error is -9.8%, and its largest is 3.71 Å². Its differences between related molecules are 38% off, and 10 of the 11 that are clearly not zero have the right sign. On those 13, BEB on G₀W₀'s levels is off by 22.7%, and misses the limits too. On 7 more (alcohols, oxides of nitrogen and C2H2), which are too few to judge, the two are off by 12.5% and 20.6%, or 16.1% and 19.5% with a rough value for SiMe4.", "The rates, and the cross sections away from the peak, aren't checked.", "On 240 measured photoelectron bands up to 20 eV, of 50 small closed-shell molecules with no metal (matched in order), G₀W₀ is off by a mean of 0.24 eV (1.6%) and at most 1.0 eV, which passes the limit of 3% that was set beforehand. On 58 measured first bands of closed shells, many with heavy atoms, G₀W₀ is off by a mean of 0.15 eV (1.3%) and at most 0.5 eV, which passes the limit of 3% that was set beforehand. Radicals' aren't checked.", "On 16 measured polarisabilities (of hydrides, halides, three metallocenes and OsO4), ωB97M-V is off by a mean of 0.31 Å³ (3.6%), which passes the limit of 6% that was set beforehand, as do its trends. It had no case like this one, so this counts as unchecked."], "vertical_ionisation_energy_eV": {"ωB97M-V": 6.7, "PBE0-D3(BJ)": 7.03, "r²SCAN-D4": 7.09, "B2GP-PLYP-D3(BJ)": 6.86, "CCSD(T)": 6.89}, "Hartree–Fock_orbitals_[binding_eV,kinetic_eV,electrons]": [[7.2, 12.2, 1, "moved to the ionisation energy"], [10.3, 15.2, 1], [11.6, 19.8, 1], [11.9, 36.4, 2], [18.0, 31.8, 1], [18.3, 35.1, 2], [18.8, 27.8, 1], [31.3, 48.9, 2], [423.4, 601.8, 2]], "BEB_cross_section_Å²": {"8 eV": 0.391, "10 eV": 0.942, "12 eV": 1.55, "15 eV": 2.66, "20 eV": 4.03, "30 eV": 5.73, "50 eV": 6.7, "70 eV": 6.64, "100 eV": 6.14, "200 eV": 4.57, "500 eV": 2.56, "1000 eV": 1.53}, "its_peak": {"eV": 56, "Å²": 6.74}, "BEB_rate_coefficient_for_Maxwellian_electrons_m³_per_s": {"kT = 2 eV": {"value": 1.1e-15, "with_the_methods'_highest_and_lowest_ionisation_energies": [8.2e-16, 1.1e-15]}, "kT = 3 eV": {"value": 4.7e-15, "with_the_methods'_highest_and_lowest_ionisation_energies": [4e-15, 4.7e-15]}, "kT = 5 eV": {"value": 1.9e-14, "with_the_methods'_highest_and_lowest_ionisation_energies": [1.7e-14, 1.9e-14]}, "kT = 10 eV": {"value": 6.7e-14, "with_the_methods'_highest_and_lowest_ionisation_energies": [6.3e-14, 6.7e-14]}}, "on_G₀W₀'s_levels": {"G₀W₀_levels_[binding_eV,kinetic_eV,electrons,make-up]": [[7.0, 12.4, 1, "95% Si 3p"], [10.5, 18.3, 1, "58% Si 3s, 25% Si 3p"], [11.1, 36.8, 2, "86% N 2p"], [11.3, 21.5, 1, "52% Si 3s, 23% Si 3p"], [17.0, 28.7, 2, "62% N 2p, 29% Si 3s"], [17.3, 35.8, 2, "66% N 2p, 30% H 1s"], [27.1, 49.7, 2, "62% N 2s, 26% H 1s"], [392.2, 601.4, 2, "100% N 1s", "DFT's"]], "BEB_cross_section_Å²": {"8 eV": 0.264, "10 eV": 0.77, "12 eV": 1.42, "15 eV": 2.53, "20 eV": 4.02, "30 eV": 5.83, "50 eV": 6.9, "70 eV": 6.87, "100 eV": 6.37, "200 eV": 4.75, "500 eV": 2.67, "1000 eV": 1.59}, "its_peak": {"eV": 58, "Å²": 6.95}, "BEB_rate_coefficient_for_Maxwellian_electrons_m³_per_s": {"kT = 2 eV": 8.8e-16, "kT = 3 eV": 4.2e-15, "kT = 5 eV": 1.8e-14, "kT = 10 eV": 6.7e-14}, "agreement": "Its first level, at 7.01 eV, is 5% above ωB97M-V's vertical ionisation energy. Its peak is 3% above that on Hartree–Fock's levels, and its rate at kT = 3 eV is 11% below theirs."}, "in_ωB97M-V": {"dipole_moment_D": 1.94, "mean_polarisability_Å³": 7.21}, "atoms_in_ωB97X-D3(BJ)_Å": "Si 0.000 0.000 0.000; N 0.033 1.273 1.136; H -0.762 1.563 1.688; H 0.851 1.831 1.339", "run_times": ["ωB97X-D3(BJ) relaxations of a neutral species, with its vibrations, and its single points in four functionals and with spin–orbit coupling, and its ions at that structure, its Hartree–Fock orbitals and its dipole in small fields, in PySCF (4 atoms): 95 s on 4 vCPUs (AMD EPYC).", "ωB97X-D3(BJ) single points of a neutral and its cation, with the neutral's Hartree–Fock orbitals and G0W0 levels, in PySCF (4 atoms): 9 s on 4 vCPUs (AMD EPYC)."]}